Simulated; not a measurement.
{"formula": "Tl2Mo9S11", "space_group": "R-3", "property": "relaxed structure and formation energy", "method": {"name": "r²SCAN", "program": "our DFT code", "known_error": "On compounds other than oxides and halides in our tests, it missed measured formation enthalpies by 0.06 eV per atom and volumes by 1.6% on average. Its competing phases and elements may have used any of our builds. Put on one zero, their energies agreed within 0.13 meV per atom in nine of ten, but about one magnetic run in fifty ended in another state."}, "notes": ["A learned potential took the relaxation's first steps, and DFT finished it. No distortion of lower symmetry was looked for, except any that an order of spins or orbitals brings, so the crystal may be unstable against one.", "The values with spin–orbit coupling rest on a further run, with no atom moved and the spins started along c. All the others leave it out. In our tests on six compounds, our DFT code and VASP differed by 0.01 eV per atom on average in the coupling's effect on the formation energy.", "The hull is built from a list of measured and predicted phases of these elements, in the same method. Most of those were relaxed by a learned potential and then loosely by DFT, which in a few left the potential's cell as it was.", "In our tests the cohesive energies of 22 transition metals missed by 0.4 eV per atom on average, and a compound carries its elements' errors in proportion.", "Without spin–orbit coupling, which lowers free atoms of Tl, Pb, Bi and Po, the cohesive energy is too high.", "The states at the Fermi level are averaged over about 0.1 eV.", "A label such as Tl1 counts that element's sites, in the structure's order.", "The formation energy is relative to hcp Tl, bcc Mo and orthorhombic S₈."], "caution": "Some of these results are doubtful; see the notes after them.", "values": {"formation_energy_eV_per_atom": -0.758, "energy_above_hull_meV_per_atom": 8, "cohesive_energy_eV_per_atom": 4.73, "band_gap_eV": 0.0, "states_at_fermi_level_per_eV_per_atom": 0.38, "unenhanced_sommerfeld_coefficient_mJ_per_K2_per_mol_of_atoms": 0.89, "density_g_per_cm3": 5.97, "volume_Å3_per_atom": 20.56, "magnetic_order": "ferromagnetic", "kind_of_order_is_decided_in_this_method": false, "net_moment_μB_per_formula_unit": 1.22, "formation_energy_with_spin_orbit_eV_per_atom": -0.742, "band_gap_with_spin_orbit_eV": 0.0, "states_at_fermi_level_with_spin_orbit_per_eV_per_atom": 0.39, "dimensions_of_bonding": 3, "is_polar": false, "nearest_neighbours_Å": {"Mo–S": 2.39, "Tl–S": 2.94}, "neighbours": {"Tl1": "7 S (1 at 2.94, 3 at 3.37 and 3 at 3.58 Å) and 1 Tl at 3.63 Å", "Tl2": "7 S (1 at 2.94, 3 at 3.17 and 3 at 3.39 Å) and 1 Tl at 3.63 Å", "Mo1": "4 S at 2.45 to 2.60 Å and 6 Mo at 2.66 to 2.75 Å", "Mo2": "5 S at 2.39 to 2.60 Å and 5 Mo (4 at 2.62 to 2.75 and 1 at 3.33 Å)", "Mo3": "5 S at 2.41 to 2.51 Å and 5 Mo (2 at 2.67, 2 at 2.74 and 1 at 3.33 Å)", "S1 and S2": "3 Mo at 2.39 to 2.41 Å and 1 Tl at 2.94 Å", "S3 and S4": "4 Mo at 2.45 to 2.53 Å and 1 Tl at 3.17 to 3.39 Å", "S5": "4 Mo (1 at 2.48, 1 at 2.49 and 2 at 2.60 Å) and 1 Tl at 3.37 Å"}, "lowest_mixture_of_other_formulas": [{"formula": "TlMo3S3", "space_group": "P6_3/m", "share_of_atoms": 0.636, "formation_energy_eV_per_atom": -0.679, "structure_is_by_analogy": true}, {"formula": "MoS2", "space_group": "P6_3/mmc", "share_of_atoms": 0.341, "formation_energy_eV_per_atom": -0.977, "structure_is_from": "the Materials Project"}, {"formula": "Mo", "share_of_atoms": 0.023}], "energy_above_that_mixture_meV_per_atom": 8}, "measured": ["Measured at an unlisted temperature: a = 9.304 Å and c = 35.366 Å (Potel et al., Acta Crystallographica B 36, 1319, 1980; COD 2107327). The relaxed volume is 2.4% larger. In the measured cell, the relaxed fractional coordinates put every atom within 0.06 Å of its measured place.", "Measured: volume 20.09 Å³/atom (diffraction)."], "structure": {"cell": {"a": 9.408, "c": 35.406}, "sites": [["Tl", "6c", 0, 0, 0.1673], ["Tl", "6c", 0, 0, 0.2697], ["Mo", "18f", 0.0095, 0.8414, 0.4693], ["Mo", "18f", 0.0128, 0.8462, 0.5949], ["Mo", "18f", 0.0117, 0.8423, 0.032], ["S", "6c", 0, 0, 0.0844], ["S", "6c", 0, 0, 0.3527], ["S", "18f", 0.019, 0.6401, 0.6399], ["S", "18f", 0.0189, 0.6421, 0.0777], ["S", "18f", 0.0203, 0.6492, 0.199]], "relaxed_in": "r²SCAN", "before_relaxation": {"source": "a measured one from the Crystallography Open Database", "space_group": "R-3", "cell": {"a": 9.304, "c": 35.366}, "sites": [["Tl", "6c", 0, 0, 0.1685], ["Tl", "6c", 0, 0, 0.2695], ["Mo", "18f", 0.0106, 0.8387, 0.4693], ["Mo", "18f", 0.0141, 0.8426, 0.5953], ["Mo", "18f", 0.0149, 0.8409, 0.0326], ["S", "6c", 0, 0, 0.085], ["S", "6c", 0, 0, 0.3526], ["S", "18f", 0.0138, 0.6343, 0.6402], ["S", "18f", 0.015, 0.6384, 0.0777], ["S", "18f", 0.0164, 0.6475, 0.199]]}}, "notes_on_the_results": {"notes": ["Through its 7 S, Tl1 shares edges with 3 Tl and 6 Mo, and corners with 15 Mo. Through its 7 S, Tl2 shares edges with 6 Mo, and corners with 15 Mo. Through its 4 S, Mo1 shares edges with 2 Tl and 4 Mo, and corners with 3 Tl and 4 Mo (Mo–S–Mo 65 to 137°). Through its 5 S, Mo2 shares edges with 1 Tl and 5 Mo, and corners with 4 Tl and 4 Mo (Mo–S–Mo 118 to 136°). Through its 5 S, Mo3 shares edges with 1 Tl and 5 Mo, and corners with 3 Tl and 4 Mo (Mo–S–Mo 127 to 137°).", "Another structure of this formula, one from the Materials Project in space group R-3c, lies 1 meV per atom below the crystal, which counts as a tie, and has nearly the same volume.", "The relaxed crystal is itself among the listed phases, one from the Materials Project, and the Materials Project or the COD lists a sample in its space group.", "The magnetic order is undecided, since the lowest states are too close to rank with confidence. DFT often gives a metal weak moments that the real one lacks, so this one's may not be real.", "Its Fermi level lies about 0.4 eV below a gap of about 1.0 eV, with 6 holes between them for every 44 atoms."]}, "run_times": {"relaxation_and_ground_state": ["The learned potential PET-MAD, first guess at the structure, which DFT may not use (44 atoms): 11 s on 4 vCPUs (AMD EPYC).", "Our DFT code, r²SCAN single point, 21 runs: from 11 s (44 atoms, 49 k-points, spin-polarised, light settings) to 5.8 min (88 atoms, 32 k-points, spin-polarised, light settings) on 16 vCPUs, summing to 32 min.", "Our DFT code, r²SCAN relaxation (44 atoms, 50 k-points, spin-polarised, 9 steps): 67 s on 16 vCPUs (AMD EPYC).", "Our DFT code, r²SCAN single point with band energies, 2 runs (44 atoms, 128 k-points, spin-polarised): 76 s (bands at 31 k-points) and 2.1 min (bands at 63 k-points) on 16 vCPUs.", "Our DFT code, r²SCAN single point with density of states (44 atoms, 25 k-points, 200-point k-mesh for the density of states, spin-polarised): 92 s on 16 vCPUs (Intel Xeon).", "Our DFT code, r²SCAN+SOC single point with density of states (44 atoms, 25 k-points, 200-point k-mesh for the density of states): 3.6 min on 16 vCPUs (Intel Xeon).", "Together these used 11 vCPU-hours."]}}